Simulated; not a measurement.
{"formula": "C14H8AsF8N3S", "space_group": "C2/c", "property": "orbital make-up of the electronic states", "method": {"name": "r²SCAN+rVV10, with Löwdin's projections of the states", "program": "our DFT code", "known_error": "In our tests on 61 crystals, our DFT code and VASP agreed within 0.05 eV on a centre and 1 point on a share nine times in ten, but another choice of orbitals often changes a share by 10 to 60% of itself, and typically moves a centre by 0.1 eV, or by 0.3 for an early metal's d and 0.7 for a metal's p."}, "notes": ["Our DFT code projects the states on free atoms' orbitals, made orthogonal by Löwdin's method, and our own script averages over energy, so counts and shares are approximate.", "A shell's centre is the mean energy of the middle 80% of its filled states, over all its element's atoms, and its marks are the means around their 10% and 90% points. Its count includes its share of the bonds, so a formally empty shell has one too.", "What a shell has below the lowest energy that is counted, as in the 2s bands of N, O and F, is left out, so its count can be short.", "Energies are from the valence-band top, and states are counted down to −12 eV, or −17 for As 4s. A shell may have gaps between its marks, so its centre is a mean and needn't be a level. Weight in a distant band can pull a mark far out, and the centre too.", "The shares of the highest filled and the lowest empty state are means over any states that are degenerate with them. Those within 0.3 eV can differ, since a flatter band nearby can outweigh that state.", "The rest of the states lies in shells that aren't named, such as most elements' outer s, or in no orbital, as between the atoms."], "caution": "The crystal's structure or ground state is in some doubt; see the notes after the results.", "structure": {"cell": {"a": 14.586, "b": 15.842, "c": 7.918, "beta": 120.86}, "sites": [["C", "8f", 0.0875, 0.1237, 0.2818], ["C", "8f", 0.1521, 0.4299, 0.6755], ["C", "8f", 0.1623, 0.483, 0.1902], ["C", "8f", 0.1683, 0.0131, 0.7838], ["C", "8f", 0.1756, 0.0753, 0.2979], ["C", "8f", 0.2338, 0.3836, 0.6811], ["C", "8f", 0.2499, 0.4399, 0.2086], ["H", "8f", 0.0822, 0.4001, 0.6628], ["H", "8f", 0.0986, 0.0443, 0.7688], ["H", "8f", 0.2293, 0.3155, 0.6742], ["H", "8f", 0.2529, 0.3717, 0.2161], ["As", "4e", 0, 0.7667, 0.25], ["N", "4e", 0, 0.0833, 0.25], ["N", "8f", 0.1001, 0.2098, 0.3014], ["S", "4e", 0, 0.2638, 0.25], ["F", "8f", 0.0738, 0.1557, 0.9208], ["F", "8f", 0.0737, 0.3108, 0.9216], ["F", "8f", 0.084, 0.4385, 0.1894], ["F", "8f", 0.0908, 0.2324, 0.6677]], "relaxed_in": "r²SCAN+rVV10", "starting_structure": "a measured one from the Crystallography Open Database"}, "values": {"filled_shells": {"C 2p": {"electrons_per_atom": 2.6, "centre_eV": -4.48, "lower_mark_eV": -9.1, "upper_mark_eV": -0.5}, "H 1s": {"electrons_per_atom": 0.7, "centre_eV": -5.27, "lower_mark_eV": -9.2, "upper_mark_eV": -2.5}, "As 4s": {"electrons_per_atom": 0.6, "centre_eV": -10.85, "lower_mark_eV": -10.9, "upper_mark_eV": -10.8}, "As 4p": {"electrons_per_atom": 0.9, "centre_eV": -7.1, "lower_mark_eV": -7.2, "upper_mark_eV": -6.4}, "N 2p": {"electrons_per_atom": 3.4, "centre_eV": -3.71, "lower_mark_eV": -8.4, "upper_mark_eV": -0.9}, "S 3p": {"electrons_per_atom": 2.6, "centre_eV": -5.09, "lower_mark_eV": -8.5, "upper_mark_eV": -3.3}, "F 2p": {"electrons_per_atom": 5.5, "centre_eV": -4.5, "lower_mark_eV": -7.6, "upper_mark_eV": -2.8}}, "shares_within_0.3_eV_of_the_valence_band_top_percent": {"C 2p": 80, "N 2p": 9, "F 2p": 9, "the rest": 1}, "shares_within_0.3_eV_of_the_conduction_band_bottom_percent": {"N 2p": 48, "S 3p": 39, "C 2p": 10, "F 2p": 1, "the rest": 2}, "shares_of_the_highest_filled_state_percent": {"C 2p": 80, "F 2p": 10, "N 2p": 9, "the rest": 1}, "shares_of_the_lowest_empty_state_percent": {"N 2p": 47, "S 3p": 38, "C 2p": 11, "F 2p": 1, "the rest": 2}}, "ground_state": {"method": "r²SCAN+rVV10", "program": "our DFT code", "energy_above_hull_meV_per_atom": 277, "magnetic_order": "none"}, "notes_on_the_results": {"notes": ["The remaining notes are on the crystal's structure and ground state.", "Its volume ends 6% smaller than in the measured structure from which it began. The calculation leaves out thermal and zero-point expansion.", "In our tests on crystals of molecules, so narrow a gap in r²SCAN+rVV10 was typically 25 to 40% narrower than HSE06's, which may itself be too narrow."]}, "run_times": {"this_property": ["Our DFT code, r²SCAN+rVV10 single point with density of states (70 atoms, 36 k-points, 288-point k-mesh for the density of states): 4.3 min on 16 vCPUs (Intel Xeon)."]}}